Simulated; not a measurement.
{"formula": "Ti2PtGa2", "space_group": "P4/mbm", "property": "Bader charges", "method": {"name": "r²SCAN, with Bader's analysis of the density", "program": "our DFT code", "known_error": "In our tests on over 100 crystals, our DFT code's and VASP's mean charges of an element differed by 0.01 e in the median, and by about 0.3 e at most, in perchlorates, where our DFT code's match a calculation with all the electrons."}, "notes": ["A Bader charge is not an oxidation state: in a salt it's usually smaller, and in an alloy it also counts how the atoms share the space.", "Our own script averages the atoms' charges, and gives any maximum of the density on a bond between two like atoms of a non-metal or metalloid to those atoms.", "Electrons between the atoms, as in an electride, count as an atom's unless the density has a maximum there.", "The values leave out spin–orbit coupling."], "structure": {"cell": {"a": 6.36, "c": 3.893}, "sites": [["Ti", "4g", 0.1673, 0.6673, 0], ["Pt", "2b", 0, 0, 0.5], ["Ga", "4h", 0.3642, 0.8642, 0.5]], "relaxed_in": "r²SCAN", "starting_structure": "a calculated one from the Alexandria database"}, "values": {"mean_charges_e": {"Ti": 1.36, "Pt": -1.61, "Ga": -0.55}, "mean_basin_volumes_Å3": {"Ti": 11.1, "Pt": 24.2, "Ga": 16.1}}, "ground_state": {"method": "r²SCAN", "program": "our DFT code", "energy_above_hull_meV_per_atom": 47, "magnetic_order": "none"}, "run_times": {"this_property": ["Our DFT code, r²SCAN single point with Bader charges (10 atoms, 576 k-points): 31 s on 4 vCPUs (AMD EPYC)."]}}